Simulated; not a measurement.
{"material": "amorphous Fe₈₃B₁₂Co₅", "nominal_atomic_percent": {"B": 12.0, "Co": 5.0, "Fe": 83.0}, "how_its_cells_were_made": "The learned potential PET-OMat-S 1.0 cooled 4 melts of about 100 atoms (starting temperature 2500 to 2700 K) at 67 to 73 K/ps, with its pressure corrected to DFT's, to 45% of their starting temperature, and then to 300 K in a few ps. VASP, in r²SCAN at one k-point, with collinear spin from a ferromagnetic start, then relaxed each glass's atoms and volume at 0 K. So fast a quench leaves more disorder than a real glass has, and the composition may really crystallise or unmix.", "cell": "Number 4 of 4. One cell's values scatter about the glass's.", "atoms_in_the_cell": {"B": 11, "Co": 5, "Fe": 81}, "structure": {"method": "A learned potential's quench, relaxed in r²SCAN by VASP.", "cubic_cell_side_angstrom": 10.3, "positions_angstrom": {"B": [[1.72, 2.31, 2.05], [5.84, 2.7, 8.7], [3.75, 0.07, 3.51], [0.9, 5.55, 8.9], [6.9, 6.26, 0.4], [4.61, 3.19, 1.18], [2.41, 7.8, 5.94], [9.14, 3.09, 6.39], [5.03, 0.54, 6.76], [6.98, 1.94, 3.56], [3.46, 10.1, 9.76]], "Co": [[10.16, 2.11, 8.29], [9.09, 3.42, 10.1], [4.65, 7.66, 5.53], [1.93, 0.28, 2.38], [1.3, 6.16, 7.03]], "Fe": [[3.53, 3.31, 5.17], [9.78, 10.0, 1.6], [2.21, 1.22, 4.59], [7.49, 1.84, 5.73], [1.7, 9.54, 0.29], [4.46, 1.1, 8.65], [8.27, 2.01, 1.65], [0.54, 9.72, 4.1], [0.45, 1.58, 0.48], [4.92, 5.36, 1.07], [0.96, 7.96, 2.11], [9.01, 8.35, 3.25], [6.49, 9.63, 5.89], [3.23, 1.55, 0.65], [2.52, 9.24, 7.93], [5.08, 1.09, 4.75], [1.97, 1.21, 8.85], [3.17, 1.58, 6.77], [7.53, 4.53, 6.19], [8.05, 8.59, 7.57], [1.32, 3.59, 9.53], [2.95, 5.55, 9.45], [5.37, 2.69, 6.75], [1.2, 3.07, 6.45], [1.43, 7.5, 9.43], [1.64, 5.73, 2.99], [8.99, 9.28, 5.5], [10.22, 4.76, 5.15], [6.35, 3.45, 2.24], [5.53, 4.7, 7.9], [10.27, 9.67, 8.96], [2.98, 6.81, 1.35], [0.55, 5.73, 0.65], [8.13, 0.32, 3.69], [8.88, 0.57, 7.28], [3.57, 9.69, 5.66], [9.63, 6.99, 8.66], [9.94, 1.59, 5.24], [5.08, 5.32, 5.57], [3.68, 2.24, 2.93], [6.53, 4.11, 10.16], [7.24, 7.15, 2.27], [8.35, 0.63, 9.83], [5.49, 9.96, 0.04], [5.59, 9.09, 3.47], [5.2, 8.95, 7.92], [5.41, 6.49, 9.29], [0.05, 3.75, 1.91], [2.79, 8.31, 3.79], [2.68, 5.72, 5.17], [4.78, 6.81, 3.35], [6.96, 5.31, 3.74], [9.19, 7.63, 0.73], [5.63, 0.98, 2.35], [8.96, 6.58, 6.22], [3.71, 6.82, 7.46], [9.76, 4.59, 7.77], [7.76, 5.65, 8.77], [9.49, 5.99, 3.09], [7.79, 2.94, 8.14], [0.65, 7.27, 4.69], [5.43, 7.76, 1.08], [1.57, 3.5, 3.83], [1.06, 0.34, 6.63], [6.22, 1.82, 0.15], [4.11, 4.58, 3.17], [0.39, 8.34, 6.9], [2.58, 4.06, 1.29], [8.57, 3.31, 3.9], [3.14, 4.29, 7.33], [7.4, 9.6, 1.53], [6.66, 0.69, 8.08], [3.75, 9.32, 1.69], [0.0, 1.59, 2.99], [8.17, 4.94, 1.4], [7.16, 8.24, 9.69], [5.9, 3.32, 4.5], [4.01, 3.33, 9.46], [3.74, 8.07, 9.73], [7.14, 7.52, 4.78], [6.4, 6.91, 7.05]]}}, "density": {"method": "The volume that VASP's r²SCAN gave after the learned potential's quench.", "known_error": "Against 31 measured amorphous metals it was 3% high on average, and its root-mean-square error in a change was 9%.", "g_per_cm3": 7.5}}